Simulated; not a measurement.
{"formula": "TlGaSe2", "space_group": "C2/c", "property": "relaxed structure and ground state", "method": {"name": "PBE+D3", "program": "dft", "in_general": "The crystal is relaxed with density functional theory in a plane-wave PAW code, using PBE+D3, with spin. That is PBE, a GGA functional, with the D3(BJ) correction for dispersion forces. DFT starts from a learned potential's guess (PET-MAD or PET-OMat) where that lies near the starting structure, and from the starting structure too where the guess goes far. A few collinear magnetic orders are tried wherever a moment survives, and the relaxation keeps the starting symmetry unless such an order lowers it. All this is at 0 K, for perfectly ordered crystals, without zero-point energy, spin–orbit coupling or a Hubbard U.", "caveats": ["Spin–orbit coupling, which is left out, may narrow this gap. In our tests on 202 insulators with thallium, pooled over methods from PBE and r²SCAN to hybrids and G₀W₀, it took 0.15 eV off the gap in the median, and up to 1.0."]}, "caution": "Some of these results are doubtful; see the notes after them.", "structure": {"cell": {"a": 10.856, "b": 10.835, "c": 15.98, "beta": 103.17}, "sites": [["Tl", "8f", 0.0595, 0.2205, 0.3975], ["Tl", "8f", 0.2126, 0.453, 0.1165], ["Ga", "8f", 0.0949, 0.1673, 0.6639], ["Ga", "8f", 0.1525, 0.4153, 0.8384], ["Se", "4e", 0, 0.4486, 0.25], ["Se", "4e", 0, 0.9735, 0.25], ["Se", "8f", 0.0674, 0.2834, 0.9334], ["Se", "8f", 0.1917, 0.045, 0.5684], ["Se", "8f", 0.2381, 0.2089, 0.2481]], "relaxed_in": "PBE+D3", "starting_structure": "a measured one from the Crystallography Open Database", "before_relaxation": {"space_group": "C2/c", "cell": {"a": 10.779, "b": 10.776, "c": 15.663, "beta": 99.99}, "sites": [["Tl", "8f", 0.0353, 0.1891, 0.386], ["Tl", "8f", 0.2156, 0.4377, 0.1136], ["Ga", "8f", 0.1, 0.191, 0.662], ["Ga", "8f", 0.145, 0.438, 0.839], ["Se", "4e", 0, 0.426, 0.25], ["Se", "4e", 0, 0.946, 0.25], ["Se", "8f", 0.048, 0.312, 0.938], ["Se", "8f", 0.207, 0.062, 0.571], ["Se", "8f", 0.238, 0.19, 0.248]]}}, "values": {"volume_Å3_per_atom": 28.6, "density_g_per_cm3": 6.27, "formation_energy_eV_per_atom": -0.566, "band_gap_eV": 1.38, "least_direct_gap_eV": 1.45, "magnetic_order": "none"}, "measured": ["Measured at an unlisted temperature: a = 10.779 Å, b = 10.776 Å, c = 15.663 Å and β = 99.99° (Johnsen et al., Chemistry of Materials, 2011; COD 4000782). The relaxed volume is 2.1% larger. In the measured cell, the relaxed fractional coordinates put the farthest atom 0.45 Å from its measured place."], "notes_on_the_results": {"notes": ["Relaxed TlGaSe₂: space group C2/c, 32 atoms in the primitive cell, 28.60 Å³ per atom, 6.27 g/cm³", "Neighbours: Tl1 and Tl2 have 7 Se at 3.35 to 3.71 Å [1 more Se at 4.09 to 4.11 Å]. Ga1 and Ga2 have 4 Se at 2.42 to 2.43 Å [GaSe₄ tetrahedron, angles 104 to 115°]. Se1, Se2 and Se5 have 2 Ga at 2.42 to 2.43 Å (102 to 105° apart) and 4 Tl at 3.35 to 3.53 Å. Se3 and Se4 have 2 Ga at 2.42 to 2.43 Å (103 to 106° apart) and 3 Tl at 3.37 to 3.71 Å. The shortest Ga–Ga distance is 3.79 Å, Tl–Tl 3.85 Å and Tl–Ga 3.88 Å.", "DFT ends in this structure both from the starting structure and from a learned potential's guess.", "Formation energy: −0.566 eV per atom, from hcp Tl (space group P6_3/mmc), α-Ga (space group Cmce) and trigonal Se (space group P3_121).", "D3's coefficients for Tl aren't steady in this crystal. As its lengths go from 85% to 102%, their change moves D3's energy by 33 meV per atom, by the program s-dftd3. In our tests of HSE06+D3, crystals in which it moved by over 8 meV per atom typically came out 2% larger in volume than in r²SCAN+rVV10, and others 3% smaller. So this cell and its energy may be false.", "Magnetism: no moments survive from a start with parallel spins.", "Band gap (PBE+D3): 1.38 eV, indirect, from Γ to a point near k = (0, 0.24, 0). At their nearest, the two edges' k-points lie 0.14 Å⁻¹ apart. The least direct gap is 1.45 eV, at a point near k = (0, 0.16, 0). Spin–orbit coupling, which is left out, may narrow this gap. In our tests on 202 insulators with thallium, pooled over methods from PBE and r²SCAN to hybrids and G₀W₀, it took 0.15 eV off the gap in the median, and up to 1.0. Here k is in the reciprocal axes of the conventional cell."], "on_the_method": {"caveats": ["D3's coefficients for Tl aren't steady in this crystal. As its lengths go from 85% to 102%, their change moves D3's energy by 33 meV per atom, by the program s-dftd3. In our tests of HSE06+D3, crystals in which it moved by over 8 meV per atom typically came out 2% larger in volume than in r²SCAN+rVV10, and others 3% smaller. So this cell and its energy may be false.", "D3's coefficients change steeply with this crystal's size, which may have given it a false cell, energy, modulus or magnetic order."]}}, "run_times": {"this_calculation": ["The learned potential PET-MAD, first guess at the structure, which DFT may not use (32 atoms): 17 s on 4 vCPUs (Intel Xeon).", "PBE+D3 single point, 2 runs (32 atoms, 16 k-points, spin-polarised): 40 to 54 s each on 16 vCPUs (Intel Xeon).", "PBE+D3 relaxation, 3 runs (32 atoms): from 19 s (48 k-points, 2 steps) to 57 s (16 k-points, 13 steps) on 16 vCPUs (AMD EPYC), summing to 1.9 min.", "PBE+D3 single point with band energies, 4 runs (32 atoms, 16 k-points): from 13 s (bands at 9 k-points) to 41 s (bands at 52 k-points) on 16 vCPUs (AMD EPYC), summing to 93 s.", "s-dftd3, D3 dispersion energies at several volumes (32 atoms): 1 s on 4 vCPUs (Intel Xeon).", "Together these used 81 vCPU-minutes."]}}